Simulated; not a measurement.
{"formula": "DyAlO3", "space_group": "Pnma", "property": "electric field gradients and quadrupole couplings", "method": {"name": "r²SCAN", "program": "our DFT code", "known_error": "In our tests on 74 crystals, 83 quadrupole couplings of various elements lay typically 10% from the measured ones, and within 25% four times in five, though small ones can be far off."}, "notes": ["The gradients are for atoms at rest. Vzz is the tensor's principal value of largest size. A coupling is the size of eQVzz/h, for the isotope's tabulated quadrupole moment Q (Stone, IAEA, INDC(NDS)-0833, 2021). A site's number counts its element's sites in the structure's order.", "Any hyperfine field from the 4f moments of Dy is left out.", "The remaining notes are on the crystal's structure and ground state.", "Dy is calculated as trivalent, with its 4f electrons held in the core, so their moment and levels are left out. Its PAW file is pslibrary's, regenerated with an added f projector that was set by agreement with VASP.", "The gap in r²SCAN is usually too narrow, but the 4f levels that are left out, above all Pr's and Tb's, can really lie inside a wide gap, and make the real one narrower still."], "caution": "Some of these results are doubtful; see the notes after them.", "structure": {"cell": {"a": 5.319, "b": 7.371, "c": 5.171}, "sites": [["Dy", "4c", 0.0531, 0.25, 0.4874], ["Al", "4a", 0, 0, 0], ["O", "4c", 0.4786, 0.25, 0.5844], ["O", "8d", 0.207, 0.5446, 0.7069]], "relaxed_in": "r²SCAN", "starting_structure": "a calculated one from the Materials Project"}, "values": {"sites": {"Dy": {"Vzz_1e21_V_per_m2": null}, "Al": {"Vzz_1e21_V_per_m2": 0.36, "asymmetry": 0.48, "Vzz_axis": "towards a neighbouring O", "isotope": "27Al", "quadrupole_coupling_size_MHz": 1.27, "highest_NQR_line_MHz": 0.366}, "O1": {"Vzz_1e21_V_per_m2": 2.84, "asymmetry": 0.42, "isotope": "17O", "quadrupole_coupling_size_MHz": 1.76, "highest_NQR_line_MHz": 0.511}, "O2": {"Vzz_1e21_V_per_m2": -2.71, "asymmetry": 0.98, "isotope": "17O", "quadrupole_coupling_size_MHz": 1.68, "highest_NQR_line_MHz": 0.444}}}, "ground_state": {"method": "r²SCAN", "program": "our DFT code", "energy_above_hull_meV_per_atom": 0, "magnetic_order_without_4f_moments": "none"}, "notes_on_the_results": {"notes": ["In 10²¹ V/m², Vzz comes out as −14.1 (asymmetry 0.27) at Dy. That isn't given as a value, since the 4f electrons are frozen as a round shell, which leaves out their own gradient.", "By Löwdin's projections, Al's p orbital along the axis of Vzz holds 0.45 electrons, and the two across it 0.45 each on average. These counts move charge from anions to cations, so they compare only between sites with like neighbours, and to about 0.03 electron. In our tests an imbalance of under 0.2 electron followed the gradient poorly.", "Where the asymmetry is near 1, Vzz's sign and axis say little.", "The remaining notes are on the crystal's structure and ground state.", "Learned potentials relaxed some other structures of this formula and put them higher, and DFT didn't calculate them, so one may still be lower."]}, "run_times": {"this_property": ["Our DFT code, r²SCAN single point with electric field gradients (20 atoms, 200 k-points): 15 s on 4 vCPUs (AMD EPYC).", "Our DFT code, r²SCAN single point (20 atoms, 200 k-points): 19 s on 4 vCPUs (AMD EPYC).", "Together these used 2.3 vCPU-minutes."]}}